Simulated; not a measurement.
{"property": "adsorption energy", "adsorbate": "W(CO)6", "adsorbate_name": "hexacarbonyltungsten", "adsorbate_formula": "C6O6W", "surface": "Ru(0001), with a quarter layer of O in hcp hollows (2×2)", "series": ["Adsorption of compounds of W on Ru(0001), with a quarter layer of O in hcp hollows (2×2), changing the ligands", "Adsorption of W(CO)6 on metals with adsorbed O, changing the metal, with its usual cover of O", "Adsorption of W(CO)6 on the metals, nitrides and oxides that meet in selective deposition, changing the surface", "Adsorption of W(CO)6 on Ru(0001), changing how the surface is ended"], "definition": "The energy of the slab with one adsorbate, less those of the relaxed clean slab and the free adsorbate, so that a negative one means binding. It has no zero-point, thermal or spin–orbit term.", "method": "Plane-wave PAW DFT, with a dipole correction and Gaussian smearing of 0.2 eV, extrapolated to none. r²SCAN+rVV10 relaxed the slabs at a cutoff of 570 eV with a shifted 2×2 mesh, and their energies are single points with a shifted 3×3 mesh. rev-vdW-DF2 and vdW-DF2 each relaxed the lowest structure and its references again, with no search of its own (so a looser form may be lower in it) and with the slab scaled to its own lattice, at 510 eV (570 for vdW-DF2). The free adsorbate is in a box, at Γ with 0.01 eV of smearing, relaxed from a conformer that the learned potential OrbMol chose. The DFT code's cutoffs are the middle of a smooth edge, and its single points have its search for lower electronic states. The slab's runs have no spin, and that with the adsorbate was tested for a magnetic state.", "slab": "The slab was cut from the bulk crystal, with 4 atomic layers. The lowest 2 are held at the bulk's places. Its cell has 64 Ru and 4 O, and one adsorbate on one side, which is 0.99 per nm².", "search": "The learned potential PET-MAD with D3 and another learned potential proposed poses from 240 starts and 64 further moves. DFT took a few steps in 13 trials, and went on to relax 4. The search was for the whole molecule, and didn't look for its reactions, whose products may lie much lower. Starts were put in contact, so a barrier may lie between the gas and a structure here.", "known_errors": "This sort of face wasn't checked against measurements. On others r²SCAN+rVV10 mostly bound small adsorbates too strongly, with mean errors of 23% for atoms, radicals and CO on bare metals, 31% for other molecules there and 41% on bare conducting compounds. Against the RPA on its own structures, on Cu, Ru, Mo and TiN, r²SCAN+rVV10 bound molecules more strongly by 0.42 eV on average (44%, in 38 cases), and atoms and radicals by 0.45 eV (12%, in 17). rev-vdW-DF2 did so by 21% and 13%. In 70 random cases, two searches that were at least as thorough as this one differed by over 0.05 eV in five (by up to 1.2 eV, or about 50%), and in a sixth only one of them found a minimum with the molecule whole. So a lower structure is missed in a few per cent or more. In 25 cases, 1.3 to 2 times the area moved the energy by 0.02 eV on average (1%), and 0.19 at most. On ten metallic faces two more held layers moved CO's and O's energies by 0.06 eV on average (2%), and by 0.13 at most.", "adsorption_energy_eV": {"r²SCAN+rVV10": -3.01, "rev-vdW-DF2": -2.49, "vdW-DF2": -0.03}, "agreement": "The 3 functionals agree on the sign. They span 2.98 eV, or 99% of r²SCAN+rVV10's value.", "lower_product_from_another_start": {"about": "So in r²SCAN+rVV10 the whole adsorbate is at best metastable. The barrier to this wasn't calculated and may be high, and other products may lie lower.", "binding": "It is split into C5O5W (bonded to the surface's Ru) and CO (bonded to the surface's Ru). Within the adsorbate 1 W–C bond opened.", "energy_from_the_same_zero_eV": {"r²SCAN+rVV10": -3.44, "rev-vdW-DF2": -2.9, "vdW-DF2": -1.14}}, "in_r²SCAN+rVV10": {"geometry": {"about": "A bond here is a distance within 0.4 Å of the sum of two covalent radii, or 0.3 Å with H.", "binding": "Its W is bonded to 3 Ru of the surface; 3 of its C are each bonded to 3 Ru of the surface; 3 of its O are each bonded to 1 Ru of the surface.", "bonds_to_the_surface": {"adsorbate W (which had bonds to 6 C) to surface Ru (which had 1 O among its neighbours)": {"ang": [2.82, 2.82, 2.82], "bond_index_ICOBI": [0.21, 0.21, 0.21]}, "adsorbate C (which had bonds to 1 O and 1 W) to surface Ru": {"ang": [2.17, 2.17, 2.17], "bond_index_ICOBI": [0.33, 0.33, 0.32]}, "adsorbate O (which had bonds to 1 C) to surface Ru": {"ang": [2.11, 2.11, 2.11], "bond_index_ICOBI": [0.32, 0.32, 0.32]}, "adsorbate C (which had bonds to 1 O and 1 W) to surface Ru (which had 1 O among its neighbours)": {"ang": [2.27, 2.28, 2.28, 2.28, 2.28, 2.29], "bond_index_ICOBI": [0.33, 0.33, 0.33, 0.33, 0.33, 0.32]}}, "height_of_its_lowest_C_over_the_outermost_O_ang": 0.5, "its_most_changed_bonds_free_and_adsorbed_ang": {"C–O": [[1.142, 1.24], [1.142, 1.239], [1.142, 1.239], [1.142, 1.137]], "W–C": [[2.048, 2.091], [2.048, 2.089], [2.048, 2.089], [2.048, 2.064]]}, "largest_move_in_the_slab_but_for_H_ang": {"O": 0.24}, "shortest_distance_to_its_periodic_images_ang": 5.44}, "parts_of_the_energy_eV": {"straining_the_slab": 0.97, "straining_the_adsorbate": 2.86, "between_its_periodic_images_without_the_slab": 0.0, "joining_the_two_in_those_shapes": -6.84}, "rVV10's_term_within_the_whole_eV": -1.16, "bader_charges_e": {"net_on_the_adsorbate's_atoms": -1.19, "at_its_closest_bonds_before_and_after": {"adsorbate W (which had bonds to 6 C)": [1.63, 1.65], "adsorbate O (which had bonds to 1 C)": [-1.17, -1.13], "surface Ru": [-0.01, 0.21], "adsorbate C (which had bonds to 1 O and 1 W)": [0.9, 0.35]}}, "dipole_of_the_free_adsorbate_debye": 0.0, "work_function_clean_and_covered_eV": [5.29, 4.95], "d_band_centre_of_the_clean_site_from_the_fermi_level_eV": {"Ru": -1.81}, "structure": {"about": "In Å, from the slab's nearest atom, with z along the outward normal.", "cell_ang": [[10.788, 0.0, 0.0], [-5.394, 9.343, 0.0], [0.0, 0.0, 28.0]], "adsorbate": ["W -2.73 1.58 2.65", "C -2.72 -0.07 3.89", "O -2.71 -0.98 4.58", "C -4.17 2.40 3.88", "O -4.97 2.85 4.56", "C -4.37 0.62 1.77", "O -5.40 0.03 2.11", "C -1.31 2.42 3.89", "O -0.52 2.88 4.57", "C -1.09 0.63 1.76", "O -0.06 0.04 2.11", "C -2.73 3.47 1.77", "O -2.73 4.66 2.11"], "nearest_atoms_of_the_slab": ["Ru 0.00 0.00 0.00", "Ru -2.73 4.74 0.00", "Ru -5.47 0.00 0.00", "Ru -2.73 0.02 0.30", "Ru -1.39 2.36 0.30", "Ru -4.08 2.35 0.30", "O -2.73 -1.76 1.29", "O 0.16 3.25 1.29", "O -5.62 3.25 1.29", "O -2.73 7.80 1.19", "Ru -4.15 -2.39 0.07", "Ru -6.69 -2.36 0.07", "Ru 1.41 2.33 0.07", "Ru -5.46 4.79 0.07", "Ru -0.01 4.79 0.07", "Ru 2.66 0.11 0.06", "Ru -1.31 -2.39 0.07", "Ru 1.23 -2.36 0.06", "Ru -6.88 2.33 0.07", "Ru -2.73 3.08 -1.97", "Ru -1.44 0.83 -1.97", "Ru -4.03 0.82 -1.97"]}}, "as_the_other_functionals_relaxed_it": {"rev-vdW-DF2": {"lattice_longer_by_percent": 0.5, "bond_from_its_W_to_Ru_ang": 2.83}, "vdW-DF2": {"lattice_longer_by_percent": 3.6, "binding": "Its W is bonded to 3 Ru of the surface; 3 of its O are each bonded to 1 Ru of the surface; 3 of its C are each bonded to 3 Ru of the surface.", "bond_from_its_W_to_Ru_ang": 2.98}}, "orbital_levels_from_the_vacuum_eV": {"about": "An empty level within 1.2 eV of the vacuum is left out.", "r²SCAN+rVV10": {"free_adsorbate": {"highest_filled": -6.6, "lowest_empty": -2.74}}}, "runs_below": "They are those on the slab with its adsorbate, and any that ran out of memory. The references' had like inputs, and are left out with their warnings. The first steps were stopped after six on purpose, which the DFT code can call a failure.", "run_times": ["relaxations with a learned potential, and not DFT (81 atoms): 38 s on one shared H100.", "search for poses with the learned potential PET-MAD-S 1.6.0 and D3 (81 atoms): 1,243 s on 16 vCPUs (AMD EPYC).", "r²SCAN+rVV10 first steps from several poses in the DFT code, 4 runs (81 atoms): 330 to 1,271 s each on 8 vCPUs (AMD EPYC).", "r²SCAN+rVV10 relaxation, 4 runs (81 atoms): 169 to 1,441 s each on 8 vCPUs (AMD EPYC, Intel Xeon).", "r²SCAN+rVV10 single point (81 atoms): 1,825 s on 16 vCPUs (Intel Xeon).", "r²SCAN+rVV10 single point (81 atoms): 446 s on 8 vCPUs (AMD EPYC).", "rev-vdW-DF2 relaxation, 2 runs (81 atoms): 442 to 908 s each on 8 vCPUs (AMD EPYC, Intel Xeon).", "rev-vdW-DF2 single point, 2 runs (81 atoms): 106 to 125 s each on 8 vCPUs (AMD EPYC).", "vdW-DF2 relaxation, 2 runs (81 atoms): 501 to 1,316 s each on 8 vCPUs (Intel Xeon).", "vdW-DF2 single point, 2 runs (81 atoms): 148 to 389 s each on 8 vCPUs (AMD EPYC, Intel Xeon)."]}